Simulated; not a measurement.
{"formula": "Cs2CoNpO6", "space_group": "I4/mmm", "property": "band gap", "method": {"name": "HSE06, without phonons or spin–orbit coupling, but for the values that name the coupling", "program": "dft", "known_error": "In our tests on 44 magnetic insulators of 3d metals, HSE06 missed the measured gap, mostly an edge of absorption, by 0.7 eV on average, and was usually too wide."}, "notes": ["Whether the gap is direct is judged in the zone of the magnetic cell, which is twice as large as the crystal's primitive cell and folds its bands.", "That is with the moments along c, and is only an estimate, since a magnet's band edges may be other states in the two methods.", "The remaining notes are on the crystal's structure and ground state.", "r²SCAN+U can choose the wrong magnetic order, or give one to a crystal that really has none."], "structure": {"cell": {"a": 5.583, "c": 11.249}, "sites": [["Cs", "4d", 0, 0.5, 0.25], ["Co", "2a", 0, 0, 0], ["Np", "2b", 0, 0, 0.5], ["O", "4e", 0, 0, 0.3352], ["O", "8h", 0.2328, 0.2328, 0]], "relaxed_in": "r²SCAN+U (U = 2.3 eV on Co)", "starting_structure": "a calculated one from the Alexandria database"}, "values": {"band_gap_eV": 2.04, "gap_type": "direct", "least_direct_gap_eV": 2.04, "band_gap_with_spin_orbit_eV": 1.94, "sizes_of_the_largest_moments_within_atomic_spheres_μB": {"Co": 1.72}}, "ground_state": {"method": "r²SCAN+U", "program": "dft", "energy_above_hull_meV_per_atom": 134, "band_gap_eV": 0.62, "band_gap_with_spin_orbit_eV": 0.52, "magnetic_order": "antiferromagnetic"}, "notes_on_the_results": {"notes": ["The gap with spin–orbit coupling is HSE06's, less the 0.10 eV that the coupling takes from the gap in r²SCAN+U on this structure.", "The coupling changes the ground state's gap by at most a third, and on average narrows its direct gaps by under a third of the least one, so the bands are taken not to be inverted by it."]}, "run_times": {"this_property": ["HSE06 single point with band energies (20 atoms, 3×3×3 k-mesh, bands at 5 k-points, spin-polarised): 6.5 min on 16 vCPUs (Intel Xeon)."]}}